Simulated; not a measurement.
{"material": "PtGe on GaN(0001)", "family": "contacts to nitride semiconductors", "design": {"semiconductor": "GaN", "face": "(0001)", "contact": "PtGe"}, "name": "PtGe on GaN(0001)", "semiconductor": "GaN", "semiconductor_face": "(0001)", "contact": "PtGe", "contact_structure": "MnP type", "contact_space_group": "Pnma", "spin": "none, so any magnetic order is left out", "terminating_element": null, "segregated_element": null, "method": "Periodic cells of alternating semiconductor and contact, each with two interfaces and its own orientation of the contact, which takes the strain. The learned potential PET-MAD chose each cell's endings and arrangement. Our DFT code then relaxed all but the semiconductor's middle in r²SCAN (PAW, 480 eV). A barrier joins r²SCAN's Fermi level to the bulk's HSE06 band edges through the electrostatic potential in that middle, with spin–orbit coupling in the valence edge. It is the named face's, and the interface energy is the mean of that face's and the opposite one's. The interface energy is against the bulk semiconductor and the strained contact, whose strain energy is the learned potential's, at the chemical potentials given, which are in the middle of any range that is left free, and against the pure element for any added atoms. That with no reservoir has each cell at the potentials that favour it least, of those that the two crystals allow. A relaxation has settled once its forces are under 0.12 eV/Å and the next step promises under 0.03 eV, or once they are under 0.35 eV/Å and two steps have gained under 0.03 eV.", "check_against_measurements": {"summary": "This method failed its comparison with measurements on such contacts. Against published electron barriers of 13 contacts on GaN and AlN, it was 1.16 eV off (root mean square), though studies of n-type and p-type layers differ by more than that among themselves. Within one study, the difference between two contacts was 1.00 eV off, which is worse than the 0.42 eV of predicting none. AlGaN₂, BN, most compounds and interface energies are unchecked. That comparison came before the search was made to favour stoichiometric faces, and a rerun of most of its cases was still worse than predicting none. The calculated gaps of GaN and AlN are 3.15 and 5.61 eV, against a measured 3.43 (Liu et al., MRS Proceedings) and 6.02 (Physical Review B 82, 075208, 2010). So these values are this method's, and aren't known to be a real contact's.", "properties": {}}, "notes": ["on this polar face the barrier is rough, as the potential's slope in the semiconductor's middle is followed in a straight line to the face", "every interface is clean and at 0 K; the search lets the outer 3 to 4 Å of each crystal mix, which for a reactive metal can take up most or all of the contact, as that may be only 11 Å thick", "the search is short and can miss the lowest arrangement, and the barriers have no image lowering or band bending", "the k-mesh is shifted to leave out the zone's centre, so states at a band's very edge aren't sampled; a negative barrier means that the Fermi level lies in the band, and its size is rough", "VASP supplied the band edges' small steps from the k-mesh to the true extrema, and the spin–orbit shift", "in choosing the cells, any more or less N than a stoichiometric face has was priced at whichever end of the semiconductor's range of chemical potentials favours it least", "the search could add or remove outer atoms, so the element that meets the contact needn't be the one that usually ends this face"], "electron_barrier_eV": 1.35, "hole_barrier_eV": 1.8, "hse06_band_gap_eV": 3.15, "interface_energy_J_per_m2": 1.37, "interface_energy_with_no_reservoir_J_per_m2": 1.39, "values_are": "means over the cells", "cells_without_a_result": 0, "barrier_standard_error_eV": 0.19, "barrier_standard_error_is": "from the 0.27 eV by which such a contact's cells usually scatter", "chemical_potentials_against_the_elements_eV": {"Ga": -0.65, "N": -0.65, "Pt": -0.47, "Ge": -0.47}, "cells": [{"contact_face": "(010)", "contact_strains_percent": [4.1, -4.3], "area_angstrom2": 35.2, "formula": "Ga36Ge14N36Pt14", "electron_barrier_eV": 1.29, "hole_barrier_eV": 1.87, "interface_energy_J_per_m2": 1.16, "rough_electron_barrier_at_the_opposite_face_eV": 1.16, "k_mesh": [6, 4, 1], "largest_force_eV_per_angstrom": 0.067, "relaxation_settled": true, "thickest_mixed_layer_angstrom": 0.0, "contact_atoms": 28, "contact_atoms_over_3.6_angstrom_from_the_semiconductors": 20, "structure_from_the_learned_potential": {"lattice_angstrom": [[0.0, 5.523, 0.0], [-6.377, 0.0, 0.0], [-1.588, -0.941, 37.049]], "species": ["Ge", "Ge", "Pt", "Pt", "Pt", "Pt", "Ge", "Ge", "N", "N", "N", "N", "Ga", "Ga", "Ga", "Ga", "N", "N", "N", "N", "Ga", "Ga", "Ga", "Ga", "N", "N", "N", "N", "Ga", "Ga", "Ga", "Ga", "N", "N", "N", "N", "Ga", "Ga", "Ga", "Ga", "N", "N", "N", "N", "Ga", "Ga", "Ga", "Ga", "N", "N", "N", "N", "Ga", "Ga", "Ga", "Ga", "N", "N", "N", "N", "Ga", "Ga", "Ga", "Ga", "N", "N", "N", "N", "Ga", "Ga", "Ga", "Ga", "N", "N", "N", "N", "Ga", "Ga", "Ga", "Ga", "Ge", "Ge", "Pt", "Pt", "Pt", "Pt", "Ge", "Ge", "Pt", "Pt", "Ge", "Ge", "Pt", "Ge", "Ge", "Pt", "Pt", "Pt", "Ge", "Ge"], "cartesian_positions_angstrom": [[-1.81, 3.782, -14.547], [-6.151, 1.02, -14.547], [-3.785, 2.029, -14.35], [-4.178, 4.789, -14.35], [-1.12, 2.176, -12.805], [-0.466, 4.937, -12.804], [-5.17, 3.079, -12.573], [-2.791, 0.318, -12.572], [-4.78, 2.797, -10.719], [-3.182, 0.036, -10.718], [-6.361, 5.499, -10.656], [-1.6, 2.738, -10.654], [-0.018, 1.81, -10.059], [-1.565, 4.572, -10.06], [-3.181, 1.883, -10.048], [-4.78, 4.644, -10.048], [-3.199, 1.842, -8.105], [-4.766, 4.602, -8.104], [-6.366, 1.841, -8.1], [-1.598, 4.603, -8.1], [-1.592, 2.761, -7.465], [-6.373, 5.522, -7.465], [-4.784, 2.763, -7.453], [-3.182, 0.002, -7.454], [-3.186, 0.003, -5.508], [-4.782, 2.764, -5.508], [0.002, -0.002, -5.513], [-1.593, 2.759, -5.513], [-4.78, 4.605, -4.867], [0.001, 1.84, -4.869], [-1.592, 4.601, -4.869], [-3.187, 1.843, -4.867], [-4.783, 4.602, -2.917], [0.0, 1.841, -2.917], [-1.594, 4.602, -2.917], [-3.188, 1.841, -2.917], [-3.188, 0.0, -2.277], [-4.783, 2.761, -2.277], [0.0, 0.0, -2.277], [-1.594, 2.761, -2.277], [-3.188, 0.0, -0.32], [-4.783, 2.761, -0.32], [0.0, 0.0, -0.32], [-1.594, 2.761, -0.32], [-4.783, 4.602, 0.32], [0.0, 1.841, 0.32], [-1.594, 4.602, 0.32], [-3.188, 1.841, 0.32], [-4.783, 4.602, 2.277], [0.0, 1.841, 2.277], [-1.594, 4.602, 2.277], [-3.188, 1.841, 2.277], [-3.188, 0.0, 2.917], [-4.783, 2.761, 2.917], [0.0, 0.0, 2.917], [-1.594, 2.761, 2.917], [-3.193, -0.003, 4.875], [-4.784, 2.763, 4.876], [-0.001, 0.002, 4.876], [-1.593, 2.758, 4.875], [-4.787, 4.602, 5.511], [0.002, 1.841, 5.511], [-1.596, 4.601, 5.499], [-3.19, 1.84, 5.499], [-3.186, 1.839, 7.454], [-1.602, 4.6, 7.454], [-4.793, 4.601, 7.478], [-6.372, 1.84, 7.478], [-1.6, 2.765, 8.088], [-3.188, 0.004, 8.088], [-4.767, 2.756, 8.096], [-0.021, 5.518, 8.095], [-1.591, 2.763, 10.034], [-3.202, 0.002, 10.034], [-0.045, 5.518, 10.074], [-4.747, 2.756, 10.075], [-4.81, 4.609, 10.647], [-6.359, 1.848, 10.648], [-1.637, 4.589, 10.753], [-3.154, 1.828, 10.755], [-4.423, 5.083, 13.039], [-0.352, 2.321, 13.046], [-2.097, 4.112, 13.246], [-2.681, 1.349, 13.247], [-5.845, 3.938, 14.911], [-5.304, 1.176, 14.915], [-1.266, 0.174, 14.954], [-3.504, 2.935, 14.956], [-2.65, 1.241, 16.806], [-2.12, 4.002, 16.808], [-0.218, 2.33, 16.834], [-4.549, 5.09, 16.832], [-5.344, 1.175, 18.767], [-1.324, 0.109, 18.692], [-3.441, 2.866, 18.694], [-5.8, 3.937, 18.766], [-2.61, 1.246, 20.557], [-2.153, 4.007, 20.552], [-0.211, 2.327, 20.71], [-4.55, 5.086, 20.707]]}, "structure_relaxed_in_r2scan": {"lattice_angstrom": [[0.0, 5.523, 0.0], [-6.377, 0.0, 0.0], [-1.592, -0.826, 36.87]], "species": ["Ge", "Ge", "Pt", "Pt", "Pt", "Pt", "Ge", "Ge", "N", "N", "N", "N", "Ga", "Ga", "Ga", "Ga", "N", "N", "N", "N", "Ga", "Ga", "Ga", "Ga", "N", "N", "N", "N", "Ga", "Ga", "Ga", "Ga", "N", "N", "N", "N", "Ga", "Ga", "Ga", "Ga", "N", "N", "N", "N", "Ga", "Ga", "Ga", "Ga", "N", "N", "N", "N", "Ga", "Ga", "Ga", "Ga", "N", "N", "N", "N", "Ga", "Ga", "Ga", "Ga", "N", "N", "N", "N", "Ga", "Ga", "Ga", "Ga", "N", "N", "N", "N", "Ga", "Ga", "Ga", "Ga", "Ge", "Ge", "Pt", "Pt", "Pt", "Pt", "Ge", "Ge", "Pt", "Pt", "Ge", "Ge", "Pt", "Ge", "Ge", "Pt", "Pt", "Pt", "Ge", "Ge"], "cartesian_positions_angstrom": [[-1.824, 3.785, -14.523], [-6.147, 1.024, -14.523], [-3.727, 2.051, -14.318], [-4.244, 4.813, -14.317], [-1.092, 2.171, -12.775], [-0.502, 4.932, -12.775], [-5.185, 3.08, -12.578], [-2.786, 0.318, -12.578], [-4.788, 2.803, -10.725], [-3.183, 0.042, -10.725], [-6.368, 5.496, -10.634], [-1.603, 2.735, -10.634], [-0.021, 1.813, -10.061], [-1.574, 4.574, -10.061], [-3.19, 1.885, -10.051], [-4.781, 4.647, -10.051], [-3.204, 1.84, -8.102], [-4.767, 4.601, -8.102], [-6.367, 1.841, -8.094], [-1.604, 4.602, -8.094], [-1.595, 2.758, -7.471], [-6.376, 5.519, -7.471], [-4.786, 2.762, -7.452], [-3.186, 0.001, -7.452], [-3.188, 0.003, -5.502], [-4.783, 2.765, -5.502], [0.001, -0.001, -5.513], [-1.595, 2.76, -5.513], [-4.783, 4.606, -4.868], [-0.001, 1.84, -4.872], [-1.593, 4.602, -4.872], [-3.188, 1.844, -4.868], [-4.783, 4.602, -2.917], [0.0, 1.841, -2.917], [-1.594, 4.602, -2.917], [-3.188, 1.841, -2.917], [-3.188, 0.0, -2.277], [-4.783, 2.761, -2.277], [0.0, 0.0, -2.277], [-1.594, 2.761, -2.277], [-3.188, 0.0, -0.32], [-4.783, 2.761, -0.32], [0.0, 0.0, -0.32], [-1.594, 2.761, -0.32], [-4.783, 4.602, 0.32], [0.0, 1.841, 0.32], [-1.594, 4.602, 0.32], [-3.188, 1.841, 0.32], [-4.783, 4.602, 2.277], [0.0, 1.841, 2.277], [-1.594, 4.602, 2.277], [-3.188, 1.841, 2.277], [-3.188, 0.0, 2.917], [-4.783, 2.761, 2.917], [0.0, 0.0, 2.917], [-1.594, 2.761, 2.917], [-3.192, -0.004, 4.871], [-4.783, 2.761, 4.872], [0.001, 0.0, 4.872], [-1.59, 2.757, 4.871], [-4.786, 4.6, 5.516], [0.004, 1.839, 5.516], [-1.594, 4.601, 5.502], [-3.188, 1.84, 5.502], [-3.184, 1.836, 7.45], [-1.597, 4.598, 7.45], [-4.789, 4.596, 7.477], [-6.369, 1.834, 7.477], [-1.597, 2.761, 8.092], [-3.184, -0.0, 8.092], [-4.765, 2.75, 8.109], [-0.016, 5.511, 8.109], [-1.589, 2.764, 10.031], [-3.192, 0.002, 10.031], [-0.039, 5.51, 10.08], [-4.742, 2.749, 10.08], [-4.797, 4.606, 10.673], [-6.361, 1.845, 10.673], [-1.638, 4.587, 10.762], [-3.143, 1.826, 10.761], [-4.408, 5.051, 13.036], [-0.373, 2.291, 13.036], [-2.062, 4.109, 13.26], [-2.719, 1.347, 13.259], [-5.858, 3.967, 14.851], [-5.3, 1.206, 14.85], [-1.249, 0.208, 14.947], [-3.531, 2.969, 14.948], [-2.725, 1.236, 16.754], [-2.054, 3.997, 16.753], [-0.219, 2.314, 16.798], [-4.561, 5.075, 16.798], [-5.268, 1.261, 18.715], [-1.327, 0.21, 18.613], [-3.451, 2.972, 18.613], [-5.888, 4.022, 18.716], [-2.714, 1.259, 20.462], [-2.064, 4.02, 20.464], [-0.232, 2.316, 20.588], [-4.546, 5.078, 20.588]]}}, {"contact_face": "(100)", "contact_strains_percent": [4.1, -0.9], "area_angstrom2": 70.4, "formula": "Ga72Ge29N72Pt30", "electron_barrier_eV": 1.41, "hole_barrier_eV": 1.74, "interface_energy_J_per_m2": 1.57, "rough_electron_barrier_at_the_opposite_face_eV": 0.87, "k_mesh": [4, 2, 1], "largest_force_eV_per_angstrom": 0.081, "relaxation_settled": true, "thickest_mixed_layer_angstrom": 0.0, "contact_atoms": 59, "contact_atoms_over_3.6_angstrom_from_the_semiconductors": 40, "structure_from_the_learned_potential": {"lattice_angstrom": [[6.377, 0.0, 0.0], [0.0, 11.045, 0.0], [-0.755, -2.092, 38.096]], "species": ["Ge", "Ge", "Ge", "Pt", "Pt", "Pt", "Pt", "Pt", "Pt", "Ge", "Ge", "Ge", "Ge", "Ge", "N", "N", "N", "N", "N", "N", "N", "N", "Ga", "Ga", "Ga", "Ga", "Ga", "Ga", "Ga", "Ga", "N", "N", "N", "N", "N", "N", "N", "N", "Ga", "Ga", "Ga", "Ga", "Ga", "Ga", "Ga", "Ga", "N", "N", "N", "N", "N", "N", "N", "N", "Ga", "Ga", "Ga", "Ga", "Ga", "Ga", "Ga", "Ga", "N", "N", "N", "N", "N", "N", "N", "N", "Ga", "Ga", "Ga", "Ga", "Ga", "Ga", "Ga", "Ga", "N", "N", "N", "N", "N", "N", "N", "N", "Ga", "Ga", "Ga", "Ga", "Ga", "Ga", "Ga", "Ga", "N", "N", "N", "N", "N", "N", "N", "N", "Ga", "Ga", "Ga", "Ga", "Ga", "Ga", "Ga", "Ga", "N", "N", "N", "N", "N", "N", "N", "N", "Ga", "Ga", "Ga", "Ga", "Ga", "Ga", "Ga", "Ga", "N", "N", "N", "N", "N", "N", "N", "N", "Ga", "Ga", "Ga", "Ga", "Ga", "Ga", "Ga", "Ga", "N", "N", "N", "N", "N", "N", "N", "N", "Ga", "Ga", "Ga", "Ga", "Ga", "Ga", "Ga", "Ga", "Pt", "Pt", "Pt", "Pt", "Pt", "Pt", "Ge", "Ge", "Ge", "Ge", "Ge", "Ge", "Pt", "Pt", "Pt", "Pt", "Pt", "Pt", "Ge", "Ge", "Ge", "Ge", "Ge", "Ge", "Pt", "Pt", "Pt", "Pt", "Pt", "Pt", "Ge", "Ge", "Ge", "Ge", "Ge", "Ge", "Pt", "Pt", "Pt", "Pt", "Pt", "Pt", "Ge", "Ge", "Ge"], "cartesian_positions_angstrom": [[0.207, 10.907, -15.342], [0.749, 3.435, -14.944], [6.314, 8.217, -14.33], [1.09, 6.06, -14.165], [1.89, 9.928, -13.843], [5.159, 1.454, -13.92], [4.301, 8.432, -12.986], [3.606, 5.46, -12.849], [1.291, 2.968, -12.684], [2.014, 7.744, -12.582], [3.795, 10.868, -12.684], [3.907, 3.051, -12.558], [0.636, 0.557, -12.565], [6.035, 5.15, -12.503], [4.781, 8.3, -10.762], [1.608, 8.185, -10.748], [3.319, 11.057, -10.782], [0.125, 0.066, -10.753], [4.625, 2.804, -10.703], [3.203, 5.547, -10.646], [6.328, 5.479, -10.652], [1.536, 2.787, -10.547], [6.336, 7.356, -10.114], [1.691, 10.083, -10.153], [4.895, 10.102, -10.092], [3.259, 7.351, -10.01], [1.615, 4.64, -10.032], [6.286, 1.912, -10.046], [3.114, 1.818, -10.003], [4.713, 4.601, -9.942], [1.628, 10.113, -8.188], [0.004, 7.364, -8.146], [4.823, 10.128, -8.144], [3.206, 7.372, -8.078], [6.334, 1.848, -8.101], [1.593, 4.622, -8.075], [3.166, 1.821, -8.072], [4.776, 4.596, -8.029], [1.596, 8.284, -7.482], [0.032, 0.0, -7.488], [4.806, 8.291, -7.462], [1.568, 2.771, -7.461], [3.212, 11.022, -7.472], [0.002, 5.536, -7.443], [3.179, 5.534, -7.419], [4.756, 2.75, -7.418], [0.015, -0.003, -5.534], [3.196, 11.034, -5.525], [1.587, 2.759, -5.511], [6.376, 5.53, -5.502], [4.775, 2.756, -5.486], [3.184, 5.527, -5.485], [1.594, 8.287, -5.529], [4.791, 8.289, -5.516], [4.795, 10.127, -4.869], [1.6, 10.122, -4.868], [6.377, 1.836, -4.864], [4.783, 4.605, -4.859], [3.179, 1.834, -4.865], [1.59, 4.601, -4.86], [6.382, 7.368, -4.863], [3.191, 7.372, -4.866], [4.783, 10.125, -2.917], [1.594, 10.125, -2.917], [6.377, 1.841, -2.917], [4.783, 4.602, -2.917], [3.188, 1.841, -2.917], [1.594, 4.602, -2.917], [6.377, 7.363, -2.917], [3.188, 7.363, -2.917], [0.0, 0.0, -2.277], [3.188, 11.045, -2.277], [1.594, 2.761, -2.277], [6.377, 5.522, -2.277], [4.783, 2.761, -2.277], [3.188, 5.522, -2.277], [1.594, 8.284, -2.277], [4.783, 8.284, -2.277], [0.0, 0.0, -0.32], [3.188, 11.045, -0.32], [1.594, 2.761, -0.32], [6.377, 5.522, -0.32], [4.783, 2.761, -0.32], [3.188, 5.522, -0.32], [1.594, 8.284, -0.32], [4.783, 8.284, -0.32], [4.783, 10.125, 0.32], [1.594, 10.125, 0.32], [6.377, 1.841, 0.32], [4.783, 4.602, 0.32], [3.188, 1.841, 0.32], [1.594, 4.602, 0.32], [6.377, 7.363, 0.32], [3.188, 7.363, 0.32], [4.783, 10.125, 2.277], [1.594, 10.125, 2.277], [6.377, 1.841, 2.277], [4.783, 4.602, 2.277], [3.188, 1.841, 2.277], [1.594, 4.602, 2.277], [6.377, 7.363, 2.277], [3.188, 7.363, 2.277], [0.0, 0.0, 2.917], [3.188, 11.045, 2.917], [1.594, 2.761, 2.917], [6.377, 5.522, 2.917], [4.783, 2.761, 2.917], [3.188, 5.522, 2.917], [1.594, 8.284, 2.917], [4.783, 8.284, 2.917], [0.002, -0.0, 4.872], [3.185, 11.043, 4.876], [1.594, 2.762, 4.874], [6.371, 5.523, 4.87], [4.786, 2.756, 4.872], [3.19, 5.52, 4.874], [1.589, 8.281, 4.873], [4.781, 8.288, 4.874], [4.785, 10.131, 5.509], [1.591, 10.121, 5.511], [6.38, 1.836, 5.512], [4.784, 4.594, 5.507], [3.19, 1.842, 5.506], [1.589, 4.606, 5.501], [6.371, 7.361, 5.508], [3.187, 7.365, 5.499], [3.187, 7.369, 7.451], [1.582, 4.618, 7.453], [3.191, 1.849, 7.461], [1.59, 10.108, 7.47], [4.787, 10.141, 7.466], [4.783, 4.579, 7.466], [0.012, 1.829, 7.473], [6.359, 7.357, 7.47], [1.586, 8.263, 8.094], [3.191, 5.525, 8.069], [4.769, 8.302, 8.085], [1.599, 2.781, 8.081], [3.178, 0.007, 8.089], [6.36, 5.516, 8.105], [0.012, 11.038, 8.126], [4.795, 2.739, 8.111], [3.202, 5.53, 9.999], [3.16, 0.019, 10.026], [1.608, 2.828, 10.023], [1.563, 8.213, 10.065], [4.754, 8.338, 10.045], [6.328, 5.513, 10.089], [0.038, 11.022, 10.111], [4.829, 2.693, 10.092], [6.287, 7.358, 10.674], [1.606, 4.664, 10.7], [4.751, 10.177, 10.722], [4.733, 4.574, 10.736], [1.64, 10.07, 10.749], [3.192, 7.347, 10.75], [0.113, 1.819, 10.732], [3.165, 1.853, 10.753], [4.334, 3.396, 12.969], [1.899, 1.525, 12.977], [1.985, 8.96, 13.034], [4.393, 6.885, 12.95], [4.473, 10.574, 13.152], [1.96, 5.126, 13.112], [0.38, 3.352, 13.509], [0.492, 7.024, 13.538], [0.473, 10.72, 13.725], [3.861, 1.452, 14.57], [3.927, 8.679, 14.603], [3.956, 5.115, 14.673], [5.421, 3.205, 15.711], [5.488, 6.909, 15.703], [1.518, 1.283, 15.767], [1.589, 8.631, 15.809], [5.27, 10.578, 15.871], [1.596, 5.056, 15.869], [2.868, 10.522, 16.831], [2.884, 3.177, 16.783], [2.908, 6.862, 16.915], [6.02, 1.397, 17.441], [6.087, 5.064, 17.44], [6.065, 8.706, 17.466], [2.024, 1.377, 18.527], [2.132, 5.057, 18.686], [2.022, 8.706, 18.618], [4.69, 10.556, 18.635], [4.67, 3.288, 18.563], [4.746, 6.866, 18.577], [0.742, 10.587, 19.712], [0.677, 3.23, 19.64], [0.742, 6.796, 19.819], [3.899, 1.478, 20.207], [3.946, 4.891, 20.465], [3.921, 8.76, 20.299], [1.635, 1.52, 21.355], [1.637, 4.731, 21.534], [1.612, 8.69, 21.438], [5.297, 10.868, 21.41], [5.29, 3.033, 21.59], [5.121, 6.861, 21.398], [2.801, 10.638, 22.358], [3.04, 3.138, 22.825], [2.818, 6.616, 22.671]]}, "structure_relaxed_in_r2scan": {"lattice_angstrom": [[6.377, 0.0, 0.0], [0.0, 11.045, 0.0], [-0.786, -2.145, 38.039]], "species": ["Ge", "Ge", "Ge", "Pt", "Pt", "Pt", "Pt", "Pt", "Pt", "Ge", "Ge", "Ge", "Ge", "Ge", "N", "N", "N", "N", "N", "N", "N", "N", "Ga", "Ga", "Ga", "Ga", "Ga", "Ga", "Ga", "Ga", "N", "N", "N", "N", "N", "N", "N", "N", "Ga", "Ga", "Ga", "Ga", "Ga", "Ga", "Ga", "Ga", "N", "N", "N", "N", "N", "N", "N", "N", "Ga", "Ga", "Ga", "Ga", "Ga", "Ga", "Ga", "Ga", "N", "N", "N", "N", "N", "N", "N", "N", "Ga", "Ga", "Ga", "Ga", "Ga", "Ga", "Ga", "Ga", "N", "N", "N", "N", "N", "N", "N", "N", "Ga", "Ga", "Ga", "Ga", "Ga", "Ga", "Ga", "Ga", "N", "N", "N", "N", "N", "N", "N", "N", "Ga", "Ga", "Ga", "Ga", "Ga", "Ga", "Ga", "Ga", "N", "N", "N", "N", "N", "N", "N", "N", "Ga", "Ga", "Ga", "Ga", "Ga", "Ga", "Ga", "Ga", "N", "N", "N", "N", "N", "N", "N", "N", "Ga", "Ga", "Ga", "Ga", "Ga", "Ga", "Ga", "Ga", "N", "N", "N", "N", "N", "N", "N", "N", "Ga", "Ga", "Ga", "Ga", "Ga", "Ga", "Ga", "Ga", "Pt", "Pt", "Pt", "Pt", "Pt", "Pt", "Ge", "Ge", "Ge", "Ge", "Ge", "Ge", "Pt", "Pt", "Pt", "Pt", "Pt", "Pt", "Ge", "Ge", "Ge", "Ge", "Ge", "Ge", "Pt", "Pt", "Pt", "Pt", "Pt", "Pt", "Ge", "Ge", "Ge", "Ge", "Ge", "Ge", "Pt", "Pt", "Pt", "Pt", "Pt", "Pt", "Ge", "Ge", "Ge"], "cartesian_positions_angstrom": [[0.244, 10.937, -15.399], [0.775, 3.47, -14.922], [6.301, 8.317, -14.343], [1.067, 6.141, -14.17], [1.882, 9.962, -13.832], [5.166, 1.466, -13.913], [4.331, 8.436, -12.952], [3.604, 5.452, -12.822], [1.304, 2.958, -12.668], [2.014, 7.779, -12.593], [3.791, 10.877, -12.685], [3.923, 3.046, -12.563], [0.614, 0.558, -12.567], [6.056, 5.143, -12.513], [4.778, 8.3, -10.726], [1.606, 8.189, -10.744], [3.321, 11.048, -10.771], [0.128, 0.06, -10.75], [4.627, 2.797, -10.694], [3.193, 5.542, -10.633], [6.321, 5.484, -10.649], [1.526, 2.784, -10.54], [6.336, 7.358, -10.114], [1.693, 10.08, -10.159], [4.898, 10.103, -10.091], [3.249, 7.349, -10.013], [1.604, 4.634, -10.036], [6.282, 1.904, -10.048], [3.109, 1.818, -10.009], [4.709, 4.599, -9.95], [1.628, 10.11, -8.184], [0.001, 7.359, -8.137], [4.823, 10.128, -8.135], [3.202, 7.368, -8.072], [6.332, 1.843, -8.097], [1.588, 4.617, -8.073], [3.162, 1.82, -8.073], [4.772, 4.592, -8.029], [1.594, 8.281, -7.482], [0.033, -0.003, -7.488], [4.803, 8.289, -7.465], [1.565, 2.766, -7.464], [3.21, 11.021, -7.474], [-0.003, 5.532, -7.444], [3.176, 5.53, -7.424], [4.753, 2.745, -7.421], [0.015, -0.003, -5.53], [3.195, 11.035, -5.522], [1.586, 2.761, -5.511], [6.373, 5.529, -5.498], [4.774, 2.756, -5.485], [3.184, 5.527, -5.486], [1.592, 8.288, -5.526], [4.789, 8.289, -5.515], [4.794, 10.126, -4.871], [1.6, 10.122, -4.869], [6.375, 1.836, -4.866], [4.78, 4.604, -4.86], [3.177, 1.834, -4.867], [1.589, 4.602, -4.862], [6.379, 7.368, -4.865], [3.189, 7.372, -4.869], [4.783, 10.125, -2.917], [1.594, 10.125, -2.917], [6.377, 1.841, -2.917], [4.783, 4.602, -2.917], [3.188, 1.841, -2.917], [1.594, 4.602, -2.917], [6.377, 7.363, -2.917], [3.188, 7.363, -2.917], [0.0, 0.0, -2.277], [3.188, 11.045, -2.277], [1.594, 2.761, -2.277], [6.377, 5.522, -2.277], [4.783, 2.761, -2.277], [3.188, 5.522, -2.277], [1.594, 8.284, -2.277], [4.783, 8.284, -2.277], [0.0, 0.0, -0.32], [3.188, 11.045, -0.32], [1.594, 2.761, -0.32], [6.377, 5.522, -0.32], [4.783, 2.761, -0.32], [3.188, 5.522, -0.32], [1.594, 8.284, -0.32], [4.783, 8.284, -0.32], [4.783, 10.125, 0.32], [1.594, 10.125, 0.32], [6.377, 1.841, 0.32], [4.783, 4.602, 0.32], [3.188, 1.841, 0.32], [1.594, 4.602, 0.32], [6.377, 7.363, 0.32], [3.188, 7.363, 0.32], [4.783, 10.125, 2.277], [1.594, 10.125, 2.277], [6.377, 1.841, 2.277], [4.783, 4.602, 2.277], [3.188, 1.841, 2.277], [1.594, 4.602, 2.277], [6.377, 7.363, 2.277], [3.188, 7.363, 2.277], [0.0, 0.0, 2.917], [3.188, 11.045, 2.917], [1.594, 2.761, 2.917], [6.377, 5.522, 2.917], [4.783, 2.761, 2.917], [3.188, 5.522, 2.917], [1.594, 8.284, 2.917], [4.783, 8.284, 2.917], [0.007, 0.008, 4.87], [3.191, 11.053, 4.873], [1.597, 2.77, 4.872], [6.373, 5.531, 4.868], [4.79, 2.765, 4.869], [3.193, 5.529, 4.872], [1.594, 8.289, 4.87], [4.788, 8.296, 4.871], [4.79, 10.138, 5.511], [1.597, 10.128, 5.511], [6.382, 1.846, 5.515], [4.786, 4.602, 5.512], [3.194, 1.852, 5.508], [1.591, 4.616, 5.503], [6.377, 7.369, 5.512], [3.193, 7.375, 5.503], [3.2, 7.384, 7.453], [1.586, 4.633, 7.451], [3.199, 1.864, 7.46], [1.603, 10.122, 7.466], [4.798, 10.152, 7.465], [4.787, 4.594, 7.469], [0.015, 1.847, 7.474], [6.375, 7.37, 7.471], [1.602, 8.279, 8.104], [3.194, 5.54, 8.078], [4.786, 8.313, 8.095], [1.607, 2.796, 8.086], [3.19, 0.022, 8.092], [6.364, 5.53, 8.116], [0.024, 11.052, 8.124], [4.798, 2.756, 8.125], [3.2, 5.552, 10.003], [3.183, 0.041, 10.022], [1.624, 2.849, 10.022], [1.588, 8.241, 10.075], [4.781, 8.354, 10.051], [6.332, 5.534, 10.091], [0.062, 11.047, 10.094], [4.838, 2.719, 10.116], [6.318, 7.378, 10.697], [1.606, 4.673, 10.719], [4.78, 10.194, 10.724], [4.735, 4.606, 10.749], [1.661, 10.104, 10.747], [3.218, 7.366, 10.768], [0.13, 1.839, 10.731], [3.167, 1.869, 10.772], [4.292, 3.37, 12.958], [1.924, 1.488, 12.999], [1.999, 8.946, 13.042], [4.374, 6.875, 12.964], [4.486, 10.539, 13.136], [1.964, 5.084, 13.134], [0.376, 3.322, 13.499], [0.507, 6.998, 13.545], [0.47, 10.702, 13.718], [3.874, 1.406, 14.557], [3.912, 8.662, 14.611], [3.952, 5.094, 14.66], [5.43, 3.212, 15.68], [5.47, 6.88, 15.674], [1.468, 1.254, 15.772], [1.538, 8.591, 15.808], [5.231, 10.532, 15.85], [1.596, 5.06, 15.886], [2.823, 10.496, 16.807], [2.854, 3.141, 16.754], [2.88, 6.86, 16.903], [5.996, 1.362, 17.41], [6.081, 5.052, 17.438], [6.06, 8.701, 17.45], [2.009, 1.351, 18.505], [2.107, 5.004, 18.665], [2.031, 8.678, 18.603], [4.673, 10.536, 18.603], [4.665, 3.248, 18.509], [4.746, 6.884, 18.497], [0.729, 10.557, 19.74], [0.649, 3.201, 19.597], [0.75, 6.762, 19.836], [3.873, 1.468, 20.171], [3.916, 4.862, 20.408], [3.936, 8.761, 20.26], [1.616, 1.534, 21.308], [1.599, 4.677, 21.498], [1.673, 8.642, 21.388], [5.226, 10.859, 21.391], [5.281, 3.004, 21.532], [5.06, 6.83, 21.301], [2.767, 10.645, 22.325], [3.038, 3.135, 22.784], [2.779, 6.562, 22.636]]}}], "notes_on_the_results": {"notes": ["the search could add or remove atoms at the chemical potentials given, as if from a reservoir, and the interface energy includes what that gained; had the two crystals been their only source, with pure elements left over, the same cells would give 1.39 J/m², or less if those elements reacted in turn"]}, "run_times": ["structure search with the learned potential PET-MAD, 2 runs (100 to 203 atoms): 601 to 1,172 s each on 16 vCPUs (AMD EPYC).", "r²SCAN relaxation in our DFT code, 2 runs (100 to 203 atoms): 153 to 482 s each on 16 vCPUs (Intel Xeon).", "r²SCAN single point in our DFT code (100 atoms): 249 s on 16 vCPUs (AMD EPYC).", "r²SCAN single point in our DFT code (203 atoms): 192 s on 16 vCPUs (AMD EPYC)."]}